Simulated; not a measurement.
{"formula": "W2Ga5", "space_group": "P4/mbm", "property": "relaxed structure and formation energy", "method": {"name": "r²SCAN", "program": "our DFT code", "known_error": "On alloys and other crystals with few anions or none in our tests, it missed measured formation enthalpies by 0.05 eV per atom and volumes by 1.5% on average. Its competing phases and elements may have used one too. Put on one zero, their energies agreed within 0.13 meV per atom in nine of ten, but about one magnetic run in fifty ended in another state."}, "notes": ["A learned potential took the relaxation's first steps, and DFT finished it. No distortion of lower symmetry was looked for, except any that an order of spins or orbitals brings, so the crystal may be unstable against one.", "The values with spin–orbit coupling rest on a further run, with no atom moved. All the others leave it out. In our tests on six compounds, our DFT code and VASP differed by 0.01 eV per atom on average in the coupling's effect on the formation energy.", "The hull is built from a list of measured and predicted phases of these elements, in the same method. Most of those were relaxed by a learned potential and then loosely by DFT, which in a few left the potential's cell as it was.", "In our tests the cohesive energies of 22 transition metals missed by 0.4 eV per atom on average, and a compound carries its elements' errors in proportion.", "The states at the Fermi level are averaged over about 0.1 eV.", "A label such as Ga1 counts that element's sites, in the structure's order.", "The formation energy is relative to bcc W and α-Ga.", "Our list of phases has no other structure of this formula, so none was compared."], "values": {"formation_energy_eV_per_atom": 0.044, "energy_above_hull_meV_per_atom": 125, "cohesive_energy_eV_per_atom": 4.26, "band_gap_eV": 0.0, "states_at_fermi_level_per_eV_per_atom": 0.4, "unenhanced_sommerfeld_coefficient_mJ_per_K2_per_mol_of_atoms": 0.95, "density_g_per_cm3": 10.68, "volume_Å3_per_atom": 15.92, "magnetic_order": "none", "formation_energy_with_spin_orbit_eV_per_atom": 0.055, "band_gap_with_spin_orbit_eV": 0.0, "states_at_fermi_level_with_spin_orbit_per_eV_per_atom": 0.42, "dimensions_of_bonding": 3, "is_polar": false, "nearest_neighbours_Å": {"Ga–Ga": 2.67, "W–Ga": 2.67}, "neighbours": {"W": "10 Ga (2 at 2.67, 4 at 2.74 and 4 at 2.77 Å) and 2 W at 2.71 Å", "Ga1": "4 W at 2.67 Å and 6 Ga (2 at 2.71 and 4 at 2.78 Å)", "Ga2": "6 Ga at 2.67 to 3.11 Å and 4 W (2 at 2.74 and 2 at 2.77 Å)"}, "lowest_mixture_of_other_formulas": [{"formula": "WGa4", "space_group": "Im-3m", "share_of_atoms": 0.893, "formation_energy_eV_per_atom": -0.091, "structure_is_by_analogy": true}, {"formula": "W", "share_of_atoms": 0.107}], "energy_above_that_mixture_meV_per_atom": 125}, "structure": {"cell": {"a": 9.075, "c": 2.706}, "sites": [["W", "4g", 0.1794, 0.6794, 0], ["Ga", "2c", 0, 0.5, 0.5], ["Ga", "8j", 0.0583, 0.1993, 0.5]], "relaxed_in": "r²SCAN", "before_relaxation": {"source": "a calculated one from the Materials Project", "space_group": "P4/mbm", "cell": {"a": 9.18, "c": 2.735}, "sites": [["W", "4g", 0.1793, 0.6793, 0], ["Ga", "2c", 0, 0.5, 0.5], ["Ga", "8j", 0.0597, 0.2009, 0.5]]}}, "notes_on_the_results": {"notes": ["The relaxed crystal is itself among the listed phases, one from the Materials Project, and the Materials Project or the COD lists a sample in its space group.", "No lower state came from starting with parallel or opposed spins."]}, "run_times": {"relaxation_and_ground_state": ["Our DFT code, r²SCAN single point, 7 runs (14 atoms): from 10 s (144 k-points, light settings) to 35 s (144 k-points, spin-polarised, light settings) on 4 vCPUs (AMD EPYC), summing to 2.4 min.", "Our DFT code, r²SCAN single point, 3 runs (28 atoms, 72 k-points, spin-polarised, light settings): 11 to 14 s each on 16 vCPUs (AMD EPYC), summing to 37 s.", "Our DFT code, r²SCAN relaxation (14 atoms, 162 k-points, 4 steps): 7 s on 16 vCPUs (AMD EPYC).", "Our DFT code, r²SCAN single point with band energies (14 atoms, 180 k-points, bands at 126 k-points): 14 s on 16 vCPUs (AMD EPYC).", "Our DFT code, r²SCAN single point with density of states (14 atoms, 108 k-points, 864-point k-mesh for the density of states): 9 s on 16 vCPUs (AMD EPYC).", "Our DFT code, r²SCAN+SOC single point with density of states (14 atoms, 108 k-points, 864-point k-mesh for the density of states): 29 s on 16 vCPUs (AMD EPYC).", "Together these used 35 vCPU-minutes."]}}